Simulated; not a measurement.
{"formula": "MnGa2Se4", "space_group": "I-4", "property": "surface energy and band edges", "of": {"face": "(1 0 1)", "terminations": ["Se, with Ga at 0.66 Å beneath it as cut", "Mn, with Se at 0.67 Å beneath it as cut"]}, "method": {"name": "r²SCAN on a slab", "program": "dft"}, "notes": ["The cut breaks 5.7 Mn–Se (2.54 Å) and 2.9 Ga–Se (2.42 Å) bonds per nm², for the two new faces together.", "The slab's two sides differ, so its energy and stress are their means, and any pair of numbers is in the order of the terminations.", "The slab is bare and stoichiometric. A learned potential (PET-OMat) chose its cut.", "The remaining notes are on the crystal's structure and ground state.", "r²SCAN can choose the wrong magnetic order, or give one to a crystal that really has none."], "caution": "Some of these results are doubtful; see the notes after them.", "values": {"mean_surface_energy_J_per_m2": null, "ionisation_energy_eV": null, "electron_affinity_eV": null}, "structure": {"cell": {"a": 5.699, "c": 10.851}, "sites": [["Mn", "2a", 0, 0, 0], ["Ga", "2b", 0, 0, 0.5], ["Ga", "2c", 0, 0.5, 0.25], ["Se", "8g", 0.2345, 0.2468, 0.6335]], "relaxed_in": "r²SCAN", "starting_structure": "a measured one from the Crystallography Open Database", "slab": {"atoms": 42, "thickness_A": 30.3, "surface_cell": {"a": 5.7, "b": 6.76, "gamma": 114.9}}}, "ground_state": {"method": "r²SCAN", "program": "dft", "energy_above_hull_meV_per_atom": 0, "magnetic_order": "antiferromagnetic"}, "notes_on_the_results": {"notes": ["As cut, the slab has an electric field inside, from a polar cut or from charge that passes between its sides, and it wasn't relaxed. Another termination of this face needn't have one. Such a field tilts a slab's levels, and makes its energy depend on its thickness. So its figures are unreliable, and none is given as a value.", "The remaining notes are on the crystal's structure and ground state.", "Without a U, the gap in r²SCAN of a compound with moments on an open d shell can be several times too narrow."], "on_the_method": {"known_error": "None applies, since it gives no value."}}, "run_times": {"this_property": ["The learned potential PET-OMat, first guess at the structure, which DFT may not use (14 atoms): 7 s on 4 vCPUs (Intel Xeon).", "The learned potential PET-OMat, screening and relaxations of candidate slabs, 5 runs (at most 96 atoms): from 73 s (1 face) to 3.9 min (13 faces) on 16 vCPUs, summing to 9.2 min.", "r²SCAN single point, 24 runs (spin-polarised): from 17 s (14 atoms, 32 k-points) to 12 min (70 atoms, 40 k-points, cell with vacuum) on 16 vCPUs (AMD EPYC), summing to 78 min.", "r²SCAN relaxation in a fixed cell, 4 runs (4 k-points, spin-polarised, cell with vacuum): from 69 s (56 atoms, 5 steps) to 12 min (84 atoms, 9 steps) on 16 vCPUs, summing to 18 min.", "r²SCAN single point with band energies, 2 runs (84 atoms, bands at 14 k-points, spin-polarised, cell with vacuum): 6.8 min (4 k-points) and 11 min (9 k-points) on 16 vCPUs (AMD EPYC).", "r²SCAN single point with band energies (14 atoms, 24 k-points, bands at 1 k-point, spin-polarised): 31 s on 4 vCPUs (AMD EPYC).", "HSE06 single point with band energies (14 atoms, 24 k-points, bands at 6 k-points, spin-polarised): 2.3 min on 16 vCPUs (AMD EPYC).", "HSE06 single point, 2 runs (56 atoms, spin-polarised, cell with vacuum): 83 min (2 k-points) and 4.6 h (4 k-points) on 32 vCPUs (Intel Xeon).", "Together these used 225 vCPU-hours.", "These runs were for 7 cuts of its faces together."]}}